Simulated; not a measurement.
{"formula": "Mg4Ru5P2", "space_group": "Pbam", "property": "optical response and colour of a metal", "method": {"name": "r²SCAN", "program": "dft", "known_error": "In our tests on 21 metals, its reflectance near 633 nm missed the measured one by 4 percentage points in the median, but by 19 to 28 in copper, TiN and AuAl₂, and in an earlier test by 38 in VN."}, "notes": ["The spectrum is that of independent particles, without local fields or spin–orbit coupling. The free electrons' damping isn't calculated, but taken as 0.1 eV. The transitions between bands are smeared by 0.1 eV, and their lifetimes, which would smooth peaks and dips, are left out.", "A reflectance is a flat surface's at normal incidence, and the colour is that of its mirror reflection in daylight. They and ε are means over polarisations. The film is free-standing and has that mean ε, and the sunlight is AM1.5G. The sphere is far smaller than the wavelength, and a value for a range is a mean over photon energy.", "The lowest plasmon is taken as the first energy at which ε₁ rises through zero with an ε₂ under 2, or under 5 if that zero is sharp. The strongest peak of energy loss can lie far higher. Over 8 eV ε₁ often grazes zero, so the plasmon can be many eV wide, and another zero could have counted. Its energy hasn't been tested against measurement."], "values": {"unscreened_plasma_energy_of_free_electrons_eV": 3.69, "least_unscreened_plasma_energy_over_polarisations_eV": 2.3, "polarisation_of_plasmon_and_onset": "along c", "lowest_plasmon_eV": 20.28, "interband_onset_eV": null, "reflectance_percent": {"450 nm": 41, "550 nm": 45, "633 nm": 45, "650 nm": 45}, "permittivity_at_633_nm": {"ε1": 2.9, "ε2": 15}, "interband_ε2": {"0.5 eV": 27, "0.75 eV": 22, "1 eV": 23, "1.25 eV": 22, "1.5 eV": 17, "2 eV": 14, "3 eV": 12, "5 eV": 8.3}, "colour_CIELAB": {"L*": 73, "a*": -1, "b*": 3, "C*": 3}, "sunlight_absorbed_by_an_opaque_piece_percent": 50, "daylight_through_a_10_nm_film_percent": 32, "width_of_hyperbolic_range_eV": 0.0, "absorption_of_a_small_sphere_in_water_um2_per_um3": {"400 to 700 nm": 16, "700 to 1350 nm": 7.5}, "mean_interband_ε2_from_800_to_2500_nm": 22}, "structure": {"cell": {"a": 8.893, "b": 11.937, "c": 3.086}, "sites": [["Mg", "4g", 0.0148, 0.3696, 0], ["Mg", "4g", 0.1446, 0.1538, 0], ["Ru", "2b", 0, 0, 0.5], ["Ru", "4h", 0.1584, 0.7828, 0.5], ["Ru", "4h", 0.1804, 0.513, 0.5], ["P", "4g", 0.1763, 0.9211, 0]], "relaxed_in": "r²SCAN", "starting_structure": "a calculated one from the Alexandria database"}, "ground_state": {"method": "r²SCAN", "program": "dft", "energy_above_hull_meV_per_atom": 31, "magnetic_order": "none"}, "notes_on_the_results": {"notes": ["The free electrons' plasma energy is 3.69 eV (3.7 along a, 2.3 along b and 4.7 along c). The plasmon is given for light polarised along c, where the crystal conducts best. That polarisation's ε₁ first rises through zero at 1.13 eV, but with an ε₂ of 12 that is too damped to count as a plasmon. The lowest zero that is sharp, or has little loss, is the plasmon at 20.28 eV.", "For light polarised along c, the ε₂ of the transitions between bands is already over 1 at 0.3 eV, the lowest energy that is looked at, so no onset is given. A clear window, in which it stays under 1 just above the plasmon, is looked for only where the plasmon lies under 5 eV.", "At 633 nm, by axis, ε is 5.0 + 12i along a, −0.26 + 19i along b and 4.0 + 13i along c. Depending on the polarisation, it reflects 40% along a, 53% along b and 42% along c, a contrast of 13 points.", "The absorption of a small sphere of it in water has no strong, clear peak between 0.5 and 5 eV, but rises to 43 μm² per μm³ by 5 eV. The sphere's plasmon needs ε₁ near −3.5 and a small ε₂.", "From 0.58 eV to 1.68 eV, ε₁ is negative for one polarisation and positive for another, and that is the widest of several such stretches. But to count as hyperbolic it has to be larger in size than ε₂ in both, and no such range is 0.05 eV wide. Within that stretch it comes nearest at 0.80 eV, where ε is −7.2 + 33i along a, 17 + 29i along b and −18 + 15i along c."]}, "run_times": {"this_property": ["r²SCAN single point with independent-particle optics (22 atoms, 192 k-points, 96-point k-mesh for the optics, 284 bands, k·p interpolation between the k-points): 79 s on 16 vCPUs (AMD EPYC)."]}}